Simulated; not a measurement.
{"formula": "YScO2S", "space_group": "P4mm", "property": "Bader charges", "method": {"name": "r²SCAN, with Bader's analysis of the density", "program": "our DFT code", "known_error": "In our tests on over 100 crystals, our DFT code's and VASP's mean charges of an element differed by 0.01 e in the median, and by about 0.3 e at most, in perchlorates, where our DFT code's match a calculation with all the electrons."}, "notes": ["A Bader charge is not an oxidation state: in a salt it's usually smaller, and in an alloy it also counts how the atoms share the space.", "Our own script averages the atoms' charges, and gives any maximum of the density on a bond between two like atoms of a non-metal or metalloid to those atoms.", "The remaining notes are on the crystal's structure and ground state.", "The gap in r²SCAN is typically 20 to 30% too narrow, by our tests."], "values": {"mean_charges_e": {"Y": 2.18, "Sc": 2.04, "O": -1.39, "S": -1.43}, "mean_basin_volumes_Å3": {"Y": 13.6, "Sc": 9.5, "O": 14.3, "S": 33.4}}, "structure": {"cell": {"a": 3.82, "c": 5.832}, "sites": [["Y", "1a", 0, 0, 0], ["Sc", "1b", 0.5, 0.5, 0.3408], ["O", "2c", 0.5, 0, 0.2156], ["S", "1b", 0.5, 0.5, 0.7695]], "relaxed_in": "r²SCAN", "starting_structure": "a calculated one from the Open Quantum Materials Database"}, "ground_state": {"method": "r²SCAN", "program": "our DFT code", "energy_above_hull_meV_per_atom": 38, "magnetic_order": "none"}, "run_times": {"this_property": ["Our DFT code, r²SCAN single point with Bader charges (5 atoms, 490 k-points): 5 s on 4 vCPUs (AMD EPYC)."]}}